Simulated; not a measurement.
{"formula": "SrRhCuH6", "space_group": "P312", "property": "band gap", "method": {"name": "HSE06, without phonons or spin–orbit coupling, but for the values that name the coupling", "program": "dft", "known_error": "In our tests on 13 compounds of Ru, Rh or Os without moments, to which it gave under 2.3 eV, HSE06's gap was always wider than the measured one, by 0.35 eV on average."}, "notes": ["HSE06's band edges were sought on its k-mesh, at points where the ground state's bands lie at or near their edges, and where its own levels pointed to a narrower gap. So a place that symmetry doesn't fix is usually taken from those bands, and is only rough.", "Coordinates of k are in the reciprocal axes of the conventional cell."], "values": {"band_gap_eV": 1.13, "gap_type": "indirect", "valence_top_at": "near k = (0, 0, 0.41)", "conduction_bottom_at": "near k = (0.32, 0.32, 0.43)", "least_direct_gap_eV": 2.28, "least_direct_gap_at": "near k = (0.33, 0.33, 0.37)", "band_gap_with_spin_orbit_eV": 1.1}, "structure": {"cell": {"a": 4.75, "c": 4.766}, "sites": [["Sr", "1a", 0, 0, 0], ["Rh", "1d", "1/3", "2/3", 0.5], ["Cu", "1f", "2/3", "1/3", 0.5], ["H", "6l", 0.0176, 0.4105, 0.3018]], "relaxed_in": "r²SCAN", "starting_structure": "a calculated one from the Alexandria database"}, "ground_state": {"method": "r²SCAN", "program": "dft", "energy_above_hull_meV_per_atom": 63, "band_gap_eV": 0.33, "magnetic_order": "none"}, "notes_on_the_results": {"notes": ["The gap with spin–orbit coupling is HSE06's, less the 0.03 eV that the coupling takes from the gap in r²SCAN on this structure."]}, "run_times": {"this_property": ["HSE06 single point with band energies (9 atoms, 6×6×6 k-mesh, bands at 4 k-points): 33 s on 16 vCPUs (Intel Xeon).", "r²SCAN+SOC single point with band energies (9 atoms, 6×6×6 k-mesh, with a search for the band edges over many further k-points): 8 s on 16 vCPUs (Intel Xeon).", "Together these used 11 vCPU-minutes.", "Of these, the runs added for a study of the band edges with spin–orbit coupling (methods run: r²SCAN+SOC) used 2.1 vCPU-minutes.", "A calculation may also rest on runs that weren't added for it."]}}